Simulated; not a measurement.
{"formula": "CsLiPb2Br6", "space_group": "R3", "property": "Bader charges", "method": {"name": "r²SCAN+rVV10, with Bader's analysis of the density", "program": "our DFT code", "known_error": "In our tests on over 100 crystals, our DFT code's and VASP's mean charges of an element differed by 0.01 e in the median, and by about 0.3 e at most, in perchlorates, where our DFT code's match a calculation with all the electrons."}, "notes": ["A Bader charge is not an oxidation state: in a salt it's usually smaller, and in an alloy it also counts how the atoms share the space.", "Our own script averages the atoms' charges, and gives any maximum of the density on a bond between two like atoms of a non-metal or metalloid to those atoms.", "The values leave out spin–orbit coupling.", "The remaining notes are on the crystal's structure and ground state.", "Without spin–orbit coupling, the gap in r²SCAN+rVV10 of a halide of Tl or Pb is typically about 10% too narrow.", "With spin–orbit coupling a gap in r²SCAN+rVV10 is usually too narrow, so it needn't be nearer the real one than the gap without."], "structure": {"cell": {"a": 7.672, "c": 20.8}, "sites": [["Cs", "3a", 0, 0, 0], ["Li", "3a", 0, 0, 0.4533], ["Pb", "3a", 0, 0, 0.264], ["Pb", "3a", 0, 0, 0.7861], ["Br", "9b", 0.0014, 0.319, 0.5299], ["Br", "9b", 0.0177, 0.5669, 0.0357]], "relaxed_in": "r²SCAN+rVV10", "starting_structure": "a calculated one from the Alexandria database"}, "values": {"mean_charges_e": {"Cs": 0.86, "Li": 0.92, "Pb": 1.2, "Br": -0.7}, "mean_basin_volumes_Å3": {"Cs": 40.4, "Li": 4.3, "Pb": 25.8, "Br": 42.0}}, "ground_state": {"method": "r²SCAN+rVV10", "program": "our DFT code", "energy_above_hull_meV_per_atom": 85, "magnetic_order": "none"}, "run_times": {"this_property": ["Our DFT code, r²SCAN+rVV10 single point with Bader charges (10 atoms, 5×5×5 k-mesh): 64 s on 4 vCPUs (Intel Xeon)."]}}